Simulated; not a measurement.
{"formula": "Ba2CoRuO6", "space_group": "Cm", "property": "refractive index and optical absorption", "method": {"name": "r²SCAN+U by independent particles, moved to HSE06's gap, without excitons, local fields, phonons or spin–orbit coupling", "program": "dft", "known_error": "We have no test on magnets, and in our tests on 54 other crystals with direct gaps over 1.2 eV, it missed the refractive index measured below the gap by 3% on average."}, "notes": ["The onsets share the error of HSE06's gap. In our tests on 44 magnetic insulators of 3d metals, HSE06 missed the measured gap, mostly an edge of absorption, by 0.7 eV on average, and was usually too wide.", "Coordinates of k are in the reciprocal axes of the conventional cell.", "The remaining notes are on the crystal's structure and ground state.", "r²SCAN+U can choose the wrong magnetic order, or give one to a crystal that really has none.", "With a U, an order of the d orbitals can distort a crystal far more than it really does."], "caution": "Some of these results are doubtful; see the notes after them.", "values": {"refractive_index_at_long_wavelengths": 2.53, "electronic_permittivity": 6.4, "refractive_index_at_589_nm": 2.98, "refractive_index_at_589_nm_by_polarisation": {"along b": 2.77, "at 12° from a": 2.96, "at 13° from c": 3.21}, "birefringence_at_long_wavelengths": 0.143, "birefringence_at_589_nm": 0.439, "abbe_number": null, "onset_of_direct_absorption_at_1_per_μm_eV": 1.81, "onset_above_band_gap_eV": 0.18, "onset_of_direct_absorption_at_10_per_μm_eV": 2.33, "direct_absorption_at_589_nm_per_μm": 1.0, "efficiency_of_an_ideal_solar_cell_0.5_μm_thick_by_direct_absorption_percent": 21.8}, "structure": {"cell": {"a": 9.871, "b": 5.76, "c": 14.073, "beta": 90.68}, "sites": [["Ba", "2a", 0, 0, 0], ["Ba", "2a", 0.0018, 0, 0.6691], ["Ba", "2a", 0.3253, 0, 0.1779], ["Ba", "2a", 0.3289, 0, 0.4924], ["Ba", "2a", 0.6585, 0, 0.3303], ["Ba", "2a", 0.6706, 0, 0.8342], ["Co", "2a", 0.6616, 0, 0.0933], ["Co", "2a", 0.6656, 0, 0.5806], ["Co", "2a", 0.9942, 0, 0.2367], ["Ru", "2a", 0.3366, 0, 0.7379], ["Ru", "2a", 0.3368, 0, 0.932], ["Ru", "2a", 0.995, 0, 0.423], ["O", "2a", 0.1425, 0, 0.3277], ["O", "2a", 0.1868, 0, 0.8346], ["O", "2a", 0.4989, 0, 0.6666], ["O", "2a", 0.5068, 0, 0.0023], ["O", "2a", 0.8193, 0, 0.1618], ["O", "2a", 0.8326, 0, 0.4956], ["O", "4b", 0.0687, 0.2398, 0.1652], ["O", "4b", 0.0773, 0.2416, 0.4972], ["O", "4b", 0.2529, 0.2432, 0], ["O", "4b", 0.254, 0.2412, 0.665], ["O", "4b", 0.4126, 0.2246, 0.8352], ["O", "4b", 0.4187, 0.2807, 0.3264]], "relaxed_in": "r²SCAN+U (U = 2.3 eV on Co)", "starting_structure": "a calculated one from the Materials Project"}, "ground_state": {"method": "r²SCAN+U", "program": "dft", "energy_above_hull_meV_per_atom": 26, "magnetic_order": "ferrimagnetic", "kind_of_order_is_decided_in_this_method": false}, "notes_on_the_results": {"notes": ["Every transition is moved up by 1.07 eV, which makes the least direct gap 1.76 eV, as in HSE06. The band gap in HSE06 is 1.63 eV, and without phonons nothing is absorbed between the two.", "The transition across r²SCAN+U's least direct gap, at the zone-boundary point k = (1, 0, −0.5), is weak: its Kane energy 2|p|²/m is 0.04 eV, as a mean over polarisations. The first transition at that point whose mean Kane energy is 1 eV or more lies 2.64 eV higher.", "The polarisations' onsets lie close together: their spread, from where one reaches 1 per μm to where all do, is 0.06 eV.", "Up to 9 eV, the mean ε₂, smoothed by 0.1 eV, has peaks of 5.8 at 2.9 eV, 5.8 at 3.7 eV and 5.3 at 5.9 eV.", "Light of 589 nm lies above the direct gap, so the index there is the real part of a complex one, which we haven't tested and which can change fast with the wavelength. The mean index rises by 0.0483 from 656 to 486 nm, for an Abbe number of 41.2, which doesn't count, since the crystal absorbs at or near those wavelengths.", "Sunlight (AM1.5G) offers 24.7 mA/cm² above the band gap of 1.63 eV, of which a film 500 nm thick on a mirror, with no reflection at its front, absorbs 17.9 by direct transitions. With only the radiative loss of a perfect absorber with that gap, a film's efficiency would be 21.8%. That is as uncertain as the absorption near the edge.", "The shift exceeds the gap that it corrects, so the strength of the absorption near the edge is uncertain. Where that absorption is strong, the index is uncertain too, even at long wavelengths. In a magnet one shift for all transitions is crude, and those within an ion's own shell, which colour many such crystals, are missing.", "HSE06 can hold up moments and open a false gap in a compound of a 4d or 5d metal that is really a metal, as many ruthenates and molybdates are.", "The remaining notes are on the crystal's structure and ground state.", "The crystal's relaxation began in space group P3m1 with 30 atoms in the primitive cell, and didn't keep that symmetry.", "The crystal lies 26 meV per atom above another structure of this formula, one from our own calculations in space group C2/m.", "The magnetic order is undecided, since the lowest states are too close to rank with confidence.", "The crystal has moments on Ru, which has no U, and in our tests on such compounds the gap in r²SCAN+U was typically a third of HSE06's.", "The ground state leaves out spin–orbit coupling, which is strong on Ru, and can change or remove the moments, and with them the order and any gap."]}, "run_times": {"this_property": ["HSE06 single point with band energies (30 atoms, 30 k-points, bands at 5 k-points, spin-polarised): 4.2 min on 16 vCPUs (Intel Xeon).", "r²SCAN+U single point with independent-particle optics (30 atoms, 96 k-points, 48-point k-mesh for the optics, 286 bands, k·p interpolation between the k-points, spin-polarised): 3.8 min on 16 vCPUs (Intel Xeon).", "r²SCAN+U single point with independent-particle optics (30 atoms, 96 k-points, 1 k-point for the optics, 99 empty bands, spin-polarised): 10 min on 16 vCPUs (Intel Xeon).", "Together these used 4.8 vCPU-hours."]}}